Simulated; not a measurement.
{"series": "Ions by the loss of H from SiHIX2, in the gas", "what_changes": "the ligand X", "about": "These values are gathered from the members' own records, and the series may have further members that aren't given here. A pair of members is compared in the methods that have both. The methods disagree on it if two put it in opposite orders, each by more than any stated margin, and it's otherwise too close to tell if one is within that margin. Signs are counted likewise. A percentage is null where the mean size is within the margin. Agreement between methods doesn't show that they're right.", "quantities": [{"quantity": "the threshold at 0 K of dissociative attachment, with the electron on what is lost, in eV", "methods_and_checks": ["A threshold is the least energy that an electron has to bring for the parts at rest, with no barrier or resonance calculated, and a negative one means that the step gives out energy. Single points in PySCF, in a triple-zeta basis with diffuse functions (quadruple zeta for CCSD(T)), on ωB97X-D3(BJ) structures, with a shared spin–orbit shift and, unless the value is vertical, zero-point energy. A member may never have been made. Each ion has the lowest form that any start reached. Other isomers weren't searched for, and may lie lower. Thresholds of attachment aren't checked against measurements."], "members": [{"member": "e⁻ + SiHF2I → SiF2I + H⁻ (X = F)", "ωB97M-V": 3.21, "PBE0-D3(BJ)": 3.16, "r²SCAN-D4": 3.07, "B2GP-PLYP-D3(BJ)": 3.36, "CCSD(T)": 3.27}, {"member": "e⁻ + SiHCl2I → SiCl2I + H⁻ (X = Cl)", "ωB97M-V": 3.02, "PBE0-D3(BJ)": 2.96, "r²SCAN-D4": 2.86, "B2GP-PLYP-D3(BJ)": 3.15, "CCSD(T)": 3.07}, {"member": "e⁻ + SiHBr2I → SiBr2I + H⁻ (X = Br)", "ωB97M-V": 2.92, "PBE0-D3(BJ)": 2.86, "r²SCAN-D4": 2.76, "B2GP-PLYP-D3(BJ)": 3.04, "CCSD(T)": 2.97}], "agreement": {"margin": 0.05, "all methods": {"on_each_member's_sign": {"agree": 3, "disagree": 0}, "on_each_pair's_order": {"agree": 3, "disagree": 0}}, "PBE0-D3(BJ) against ωB97M-V": {"on_each_member's_sign": {"agree": 3, "disagree": 0}, "on_each_pair's_order": {"agree": 3, "disagree": 0}, "mean_difference": -0.0567, "mean_absolute_difference_as_percent_of_the_mean_size": 1.9, "mean_absolute_difference_in_changes_between_members_as_percent_of_their_mean_size": 3.4}, "r²SCAN-D4 against ωB97M-V": {"on_each_member's_sign": {"agree": 3, "disagree": 0}, "on_each_pair's_order": {"agree": 3, "disagree": 0}, "mean_difference": -0.153, "mean_absolute_difference_as_percent_of_the_mean_size": 5.0, "mean_absolute_difference_in_changes_between_members_as_percent_of_their_mean_size": 6.9}, "B2GP-PLYP-D3(BJ) against ωB97M-V": {"on_each_member's_sign": {"agree": 3, "disagree": 0}, "on_each_pair's_order": {"agree": 3, "disagree": 0}, "mean_difference": 0.133, "mean_absolute_difference_as_percent_of_the_mean_size": 4.4, "mean_absolute_difference_in_changes_between_members_as_percent_of_their_mean_size": 10.3}, "CCSD(T) against ωB97M-V": {"on_each_member's_sign": {"agree": 3, "disagree": 0}, "on_each_pair's_order": {"agree": 3, "disagree": 0}, "mean_difference": 0.0533, "mean_absolute_difference_as_percent_of_the_mean_size": 1.7, "mean_absolute_difference_in_changes_between_members_as_percent_of_their_mean_size": 3.4}}}, {"quantity": "the threshold at 0 K of dissociative ionisation, in eV", "methods_and_checks": ["A threshold is the least energy that an electron has to bring for the parts at rest, with no barrier or resonance calculated, and a negative one means that the step gives out energy. Single points in PySCF, in a triple-zeta basis with diffuse functions (quadruple zeta for CCSD(T)), on ωB97X-D3(BJ) structures, with a shared spin–orbit shift and, unless the value is vertical, zero-point energy. A member may never have been made. Each ion has the lowest form that any start reached. Other isomers weren't searched for, and may lie lower. The check that follows covers only the members that are marked as within it. On 16 measured thresholds of dissociative ionisation (of halomethanes, three hydrides and three carbonyls), ωB97M-V is off by a mean of 0.25 eV (2.1%), which passes the limit of 3% that was set beforehand, as do its trends."], "members": [{"member": "e⁻ + SiHF2I → SiF2I⁺ + H + 2 e⁻ (X = F)", "ωB97M-V": 12.03, "PBE0-D3(BJ)": 11.97, "r²SCAN-D4": 12.0, "B2GP-PLYP-D3(BJ)": 11.95, "CCSD(T)": 12.06}, {"member": "e⁻ + SiHCl2I → SiCl2I⁺ + H + 2 e⁻ (X = Cl)", "ωB97M-V": 11.32, "PBE0-D3(BJ)": 11.24, "r²SCAN-D4": 11.25, "B2GP-PLYP-D3(BJ)": 11.22, "CCSD(T)": 11.36}, {"member": "e⁻ + SiHBr2I → SiBr2I⁺ + H + 2 e⁻ (X = Br)", "ωB97M-V": 11.1, "PBE0-D3(BJ)": 10.98, "r²SCAN-D4": 11.0, "B2GP-PLYP-D3(BJ)": 10.96, "CCSD(T)": 11.12}], "agreement": {"margin": 0.05, "all methods": {"on_each_member's_sign": {"agree": 3, "disagree": 0}, "on_each_pair's_order": {"agree": 3, "disagree": 0}}, "PBE0-D3(BJ) against ωB97M-V": {"on_each_member's_sign": {"agree": 3, "disagree": 0}, "on_each_pair's_order": {"agree": 3, "disagree": 0}, "mean_difference": -0.0867, "mean_absolute_difference_as_percent_of_the_mean_size": 0.8, "mean_absolute_difference_in_changes_between_members_as_percent_of_their_mean_size": 6.5}, "r²SCAN-D4 against ωB97M-V": {"on_each_member's_sign": {"agree": 3, "disagree": 0}, "on_each_pair's_order": {"agree": 3, "disagree": 0}, "mean_difference": -0.0667, "mean_absolute_difference_as_percent_of_the_mean_size": 0.6, "mean_absolute_difference_in_changes_between_members_as_percent_of_their_mean_size": 7.5}, "B2GP-PLYP-D3(BJ) against ωB97M-V": {"on_each_member's_sign": {"agree": 3, "disagree": 0}, "on_each_pair's_order": {"agree": 3, "disagree": 0}, "mean_difference": -0.107, "mean_absolute_difference_as_percent_of_the_mean_size": 0.9, "mean_absolute_difference_in_changes_between_members_as_percent_of_their_mean_size": 6.5}, "CCSD(T) against ωB97M-V": {"on_each_member's_sign": {"agree": 3, "disagree": 0}, "on_each_pair's_order": {"agree": 3, "disagree": 0}, "mean_difference": 0.03, "mean_absolute_difference_as_percent_of_the_mean_size": 0.3, "mean_absolute_difference_in_changes_between_members_as_percent_of_their_mean_size": 2.2}}}, {"quantity": "the threshold at 0 K of dissociative attachment, with the electron on what remains, in eV", "methods_and_checks": ["A threshold is the least energy that an electron has to bring for the parts at rest, with no barrier or resonance calculated, and a negative one means that the step gives out energy. Single points in PySCF, in a triple-zeta basis with diffuse functions (quadruple zeta for CCSD(T)), on ωB97X-D3(BJ) structures, with a shared spin–orbit shift and, unless the value is vertical, zero-point energy. A member may never have been made. Each ion has the lowest form that any start reached. Other isomers weren't searched for, and may lie lower. Thresholds of attachment aren't checked against measurements."], "members": [{"member": "e⁻ + SiHF2I → SiF2I⁻ + H (X = F)", "ωB97M-V": 0.96, "PBE0-D3(BJ)": 0.98, "r²SCAN-D4": 1.08, "B2GP-PLYP-D3(BJ)": 1.07, "CCSD(T)": 1.12}, {"member": "e⁻ + SiHCl2I → SiCl2I⁻ + H (X = Cl)", "ωB97M-V": 0.62, "PBE0-D3(BJ)": 0.61, "r²SCAN-D4": 0.69, "B2GP-PLYP-D3(BJ)": 0.67, "CCSD(T)": 0.73}, {"member": "e⁻ + SiHBr2I → SiBr2I⁻ + H (X = Br)", "ωB97M-V": 0.42, "PBE0-D3(BJ)": 0.41, "r²SCAN-D4": 0.48, "B2GP-PLYP-D3(BJ)": 0.45, "CCSD(T)": 0.51}], "agreement": {"margin": 0.05, "all methods": {"on_each_member's_sign": {"agree": 3, "disagree": 0}, "on_each_pair's_order": {"agree": 3, "disagree": 0}}, "PBE0-D3(BJ) against ωB97M-V": {"on_each_member's_sign": {"agree": 3, "disagree": 0}, "on_each_pair's_order": {"agree": 3, "disagree": 0}, "mean_difference": 0.0, "mean_absolute_difference_as_percent_of_the_mean_size": 2.0, "mean_absolute_difference_in_changes_between_members_as_percent_of_their_mean_size": 5.6}, "r²SCAN-D4 against ωB97M-V": {"on_each_member's_sign": {"agree": 3, "disagree": 0}, "on_each_pair's_order": {"agree": 3, "disagree": 0}, "mean_difference": 0.0833, "mean_absolute_difference_as_percent_of_the_mean_size": 12.5, "mean_absolute_difference_in_changes_between_members_as_percent_of_their_mean_size": 11.1}, "B2GP-PLYP-D3(BJ) against ωB97M-V": {"on_each_member's_sign": {"agree": 3, "disagree": 0}, "on_each_pair's_order": {"agree": 3, "disagree": 0}, "mean_difference": 0.0633, "mean_absolute_difference_as_percent_of_the_mean_size": 9.5, "mean_absolute_difference_in_changes_between_members_as_percent_of_their_mean_size": 14.8}, "CCSD(T) against ωB97M-V": {"on_each_member's_sign": {"agree": 3, "disagree": 0}, "on_each_pair's_order": {"agree": 3, "disagree": 0}, "mean_difference": 0.12, "mean_absolute_difference_as_percent_of_the_mean_size": 18.0, "mean_absolute_difference_in_changes_between_members_as_percent_of_their_mean_size": 13.0}}}]}